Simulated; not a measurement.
{"formula": "TaNi12Si3", "space_group": "P4/mmm", "property": "relaxed structure and formation energy", "method": {"name": "r²SCAN", "program": "dft", "known_error": "On alloys and other crystals with few anions or none in our tests, it missed measured formation enthalpies by 0.05 eV per atom and volumes by 1.5% on average. Its competing phases and elements may have used any of our builds. Put on one zero, their energies agreed within 0.13 meV per atom in nine of ten, but about one magnetic run in fifty ended in another state."}, "notes": ["A learned potential took the relaxation's first steps, and DFT finished it. No distortion of lower symmetry was looked for, except any that an order of spins or orbitals brings, so the crystal may be unstable against one.", "The values with spin–orbit coupling rest on a further run, with no atom moved. All the others leave it out.", "The hull is built from a list of measured and predicted phases of these elements, in the same method. Most of those were relaxed by a learned potential and then loosely by DFT, which in a few left the potential's cell as it was.", "In our tests the cohesive energies of 22 transition metals missed by 0.4 eV per atom on average, and a compound carries its elements' errors in proportion.", "The states at the Fermi level are averaged over about 0.1 eV.", "A label such as Ni1 counts that element's sites, in the structure's order.", "The formation energy is relative to bcc Ta, ferromagnetic fcc Ni and diamond Si.", "Our list of phases has no other structure of this formula, so none was compared."], "values": {"formation_energy_eV_per_atom": -0.403, "energy_above_hull_meV_per_atom": 10, "cohesive_energy_eV_per_atom": 5.27, "band_gap_eV": 0.0, "states_at_fermi_level_per_eV_per_atom": 0.21, "unenhanced_sommerfeld_coefficient_mJ_per_K2_per_mol_of_atoms": 0.5, "density_g_per_cm3": 9.3, "volume_Å3_per_atom": 10.81, "magnetic_order": "none", "formation_energy_with_spin_orbit_eV_per_atom": -0.404, "band_gap_with_spin_orbit_eV": 0.0, "states_at_fermi_level_with_spin_orbit_per_eV_per_atom": 0.21, "dimensions_of_bonding": 3, "is_polar": false, "nearest_neighbours_Å": {"Ni–Si": 2.42, "Ni–Ni": 2.45, "Ta–Ni": 2.49}, "neighbours": {"Ta": "12 Ni (4 at 2.49 and 8 at 2.55 Å) [cuboctahedron]", "Ni1": "4 Ta at 2.49 Å and 8 Ni at 2.55 Å [cuboctahedron]", "Ni2 and Ni3": "8 Ni at 2.45 Å and 4 Si at 2.49 Å [cuboctahedron]", "Ni4": "8 Ni (2 at 2.45, 4 at 2.49 and 2 at 2.55 Å), 2 Si at 2.49 Å and 2 Ta at 2.55 Å [cuboctahedron]", "Ni5": "4 Si (2 at 2.42 and 2 at 2.45 Å) and 8 Ni (4 at 2.45 and 4 at 2.49 Å) [cuboctahedron]", "Si1 and Si2": "12 Ni at 2.42 to 2.49 Å [cuboctahedron]"}, "shortest_distances_of_other_pairs_Å": {"Si–Si": 3.37, "Ta–Ta": 3.52, "Ta–Si": 3.6}, "lowest_mixture_of_other_formulas": [{"formula": "Ni3Si", "space_group": "Pm-3m", "share_of_atoms": 0.75, "formation_energy_eV_per_atom": -0.437, "structure_is_from": "the Materials Project"}, {"formula": "TaNi3", "space_group": "I4/mmm", "share_of_atoms": 0.25, "formation_energy_eV_per_atom": -0.341, "structure_is_from": "the Materials Project"}], "energy_above_that_mixture_meV_per_atom": 10}, "structure": {"cell": {"a": 3.522, "c": 13.948}, "sites": [["Ta", "1a", 0, 0, 0], ["Ni", "1c", 0.5, 0.5, 0], ["Ni", "1d", 0.5, 0.5, 0.5], ["Ni", "2h", 0.5, 0.5, 0.2549], ["Ni", "4i", 0, 0.5, 0.1326], ["Ni", "4i", 0, 0.5, 0.3775], ["Si", "1b", 0, 0, 0.5], ["Si", "2g", 0, 0, 0.2583]], "relaxed_in": "r²SCAN", "before_relaxation": {"source": "a guess, made by putting other elements into a known structure and scaling its cell", "space_group": "P4/mmm", "cell": {"a": 3.552, "c": 14.158}, "sites": [["Ta", "1a", 0, 0, 0], ["Ni", "1c", 0.5, 0.5, 0], ["Ni", "1d", 0.5, 0.5, 0.5], ["Ni", "2h", 0.5, 0.5, 0.2507], ["Ni", "4i", 0, 0.5, 0.126], ["Ni", "4i", 0, 0.5, 0.3755], ["Si", "1b", 0, 0, 0.5], ["Si", "2g", 0, 0, 0.2542]]}}, "notes_on_the_results": {"notes": ["No lower state came from starting with parallel spins."]}, "run_times": {"relaxation_and_ground_state": ["The learned potential PET-OMat, first guess at the structure, which DFT may not use (16 atoms): 10 s on 4 vCPUs (AMD EPYC).", "r²SCAN single point, 4 runs (16 atoms): from 12 s (50 k-points, spin-polarised) to 29 s (196 k-points, spin-polarised, light settings) on 4 vCPUs, summing to 80 s.", "r²SCAN single point (16 atoms, 1,200 k-points): 23 s on 16 vCPUs (Intel Xeon).", "r²SCAN relaxation (16 atoms, 256 k-points, 6 steps): 18 s on 16 vCPUs (Intel Xeon).", "r²SCAN single point with band energies (16 atoms, 256 k-points, bands at 141 k-points): 11 s on 16 vCPUs (AMD EPYC).", "r²SCAN single point with density of states (16 atoms, 128 k-points, 1,024-point k-mesh for the density of states): 9 s on 16 vCPUs (AMD EPYC).", "r²SCAN+SOC single point with density of states (16 atoms, 128 k-points, 1,024-point k-mesh for the density of states): 54 s on 16 vCPUs (Intel Xeon).", "Together these used 37 vCPU-minutes."]}}